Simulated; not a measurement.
{"formula": "Sr5Ga2Bi", "space_group": "I4/mcm", "property": "orbital make-up of the electronic states", "method": {"name": "r²SCAN, with Löwdin's projections of the states", "program": "our DFT code", "known_error": "In our tests on 61 crystals, our DFT code and VASP agreed within 0.05 eV on a centre and 1 point on a share nine times in ten, but another choice of orbitals often changes a share by 10 to 60% of itself, and typically moves a centre by 0.1 eV, or by 0.3 for an early metal's d and 0.7 for a metal's p."}, "notes": ["Our DFT code projects the states on free atoms' orbitals, made orthogonal by Löwdin's method, and our own script averages over energy, so counts and shares are approximate.", "A shell's centre is the mean energy of the middle 80% of its filled states, over all its element's atoms, and its marks are the means around their 10% and 90% points. Its count includes its share of the bonds, so a formally empty shell has one too.", "Energies are from the Fermi level, and states are counted down to −17 eV. A shell may have gaps between its marks, so its centre is a mean and needn't be a level. Weight in a distant band can pull a mark far out, and the centre too.", "Densities of states are of both spins, and are converged to about 5%, except beside narrow peaks and in dips. Those at the Fermi level are averaged over about 0.1 eV, so beside a steep edge they take in its tail.", "The rest of the states lies in shells that aren't named, such as most elements' outer s, or in no orbital, as between the atoms. Most metals' empty p shells aren't projected on, so their neighbours' counts and shares take in part of that weight.", "The empty d shell of Sr is projected on for the shares, and not for the counts.", "The d shell of Sr is wide enough to take in part of the neighbours' states, so its weight at the Fermi level can be too high.", "These states are calculated without spin–orbit coupling, which would split Bi 6p."], "caution": "The crystal's structure or ground state is in some doubt; see the notes after the results.", "values": {"filled_shells": {"Ga 4s": {"electrons_per_atom": 1.5, "centre_eV": -5.71, "lower_mark_eV": -7.0, "upper_mark_eV": -3.4}, "Ga 4p": {"electrons_per_atom": 3.2, "centre_eV": -1.09, "lower_mark_eV": -3.5, "upper_mark_eV": -0.3}, "Bi 6s": {"electrons_per_atom": 1.9, "centre_eV": -10.69, "lower_mark_eV": -10.7, "upper_mark_eV": -10.2}, "Bi 6p": {"electrons_per_atom": 4.9, "centre_eV": -2.22, "lower_mark_eV": -2.9, "upper_mark_eV": -1.1}}, "states_at_the_fermi_level_per_eV_per_atom": 0.37, "mean_states_per_eV_per_atom_in_ranges_from_the_fermi_level": {"−1.5 to 0 eV": 0.65, "−0.3 to 0 eV": 0.5, "0 to 0.3 eV": 0.41, "0 to 1.5 eV": 0.67}, "shares_at_the_fermi_level_percent": {"Sr 4d": 54, "Ga 4p": 31, "Bi 6p": 3, "Ga 4s": 1, "the rest": 12}, "states_at_the_fermi_level_per_eV_per_atom_of_its_element": {"Sr 4d": 0.32, "Ga 4s": 0.011, "Ga 4p": 0.47, "Bi 6s": 0.003, "Bi 6p": 0.077}}, "structure": {"cell": {"a": 8.565, "c": 15.651}, "sites": [["Sr", "4c", 0, 0, 0], ["Sr", "16l", 0.1747, 0.6747, 0.1386], ["Ga", "8h", 0.3924, 0.8924, 0], ["Bi", "4a", 0, 0, 0.25]], "relaxed_in": "r²SCAN", "starting_structure": "a calculated one from the Alexandria database"}, "ground_state": {"method": "r²SCAN", "program": "our DFT code", "energy_above_hull_meV_per_atom": 0, "magnetic_order": "ferromagnetic", "kind_of_order_is_decided_in_this_method": false}, "notes_on_the_results": {"notes": ["Within 1.5 eV of the Fermi level the density of states, per eV and atom and averaged over about 0.1 eV, is highest (1.66) at the upper end of that range. Within 1.5 eV of the Fermi level it is lowest (0.28) at +0.65 eV.", "The remaining notes are on the crystal's structure and ground state.", "DFT often gives a metal weak moments that the real one lacks, so this one's may not be real."]}, "run_times": {"this_property": ["Our DFT code, r²SCAN single point with density of states, 2 runs (16 atoms, 5×5×5 k-mesh, 9×9×9 k-mesh for the density of states, spin-polarised): 1.7 to 1.9 min each on 16 vCPUs (AMD EPYC).", "Of these, the runs added for the analysis of the shells (methods run: r²SCAN) used 27 vCPU-minutes.", "Of these, the runs added for the analysis of the Fermi level (methods run: r²SCAN) used 31 vCPU-minutes.", "A calculation may also rest on runs that weren't added for it."]}}